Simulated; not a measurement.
{"formula": "ScZr2Mn9", "space_group": "C2", "property": "electric field gradients and quadrupole couplings", "method": {"name": "r²SCAN", "program": "dft", "known_error": "In our tests on 74 crystals, none a known magnet or with a U, 83 quadrupole couplings lay typically 10% from the measured ones, but small ones can be far off, and in four salts with nearly degenerate d orbitals Fe's Mössbauer splittings were mostly 1.6 to 3 times too large."}, "notes": ["The gradients are for atoms at rest. Vzz is the tensor's principal value of largest size. A coupling is the size of eQVzz/h, for the isotope's tabulated quadrupole moment Q (Stone, IAEA, INDC(NDS)-0833, 2021). A site's number counts its element's sites in the structure's order.", "The gradients are those of the magnetic state, whose order, uneven filling of the orbitals or slight distortion can give a site a gradient or an asymmetry that the structure's symmetry forbids. Where it makes a site's atoms differ, the largest is given. An NQR line leaves out the hyperfine field of that order, which would split it.", "The remaining notes are on the crystal's structure and ground state.", "A non-collinear magnetic order, of which none was calculated, may be lower.", "r²SCAN can give a metal moments that are too large, or that the real one lacks, and can choose the wrong order.", "r²SCAN's large moments on Mn made several metals' volumes over 5% too large in our tests."], "caution": "Some of these results are doubtful; see the notes after them.", "structure": {"cell": {"a": 9.057, "b": 5.209, "c": 8.896, "beta": 109.4}, "sites": [["Sc", "2a", 0, 0, 0], ["Zr", "4c", 0.1446, 0.9801, 0.4273], ["Mn", "2b", 0, 0.4934, 0.5], ["Mn", "4c", 0.0819, 0.4681, 0.2475], ["Mn", "4c", 0.1624, 0.2183, 0.7463], ["Mn", "4c", 0.1675, 0.5159, 0.9983], ["Mn", "4c", 0.1684, 0.7325, 0.7432]], "relaxed_in": "r²SCAN", "starting_structure": "a calculated one from the Alexandria database"}, "values": {"sites": {"Sc": {"Vzz_1e21_V_per_m2": 1.0, "asymmetry": 0.55, "Vzz_axis": "at 86° to its shortest bond (to Mn)", "isotope": "45Sc", "quadrupole_coupling_size_MHz": 5.33, "highest_NQR_line_MHz": 1.11}, "Zr": {"Vzz_1e21_V_per_m2": 3.64, "asymmetry": 0.86, "isotope": "91Zr", "quadrupole_coupling_size_MHz": 15.5, "highest_NQR_line_MHz": 4.19}, "Mn1": {"Vzz_1e21_V_per_m2": -1.28, "asymmetry": 0.96, "isotope": "55Mn", "quadrupole_coupling_size_MHz": 10.2, "highest_NQR_line_MHz": 2.71}, "Mn2": {"Vzz_1e21_V_per_m2": 2.71, "asymmetry": 0.53, "isotope": "55Mn", "quadrupole_coupling_size_MHz": 21.6, "highest_NQR_line_MHz": 6.19}, "Mn3": {"Vzz_1e21_V_per_m2": 2.3, "asymmetry": 0.89, "isotope": "55Mn", "quadrupole_coupling_size_MHz": 18.4, "highest_NQR_line_MHz": 4.95}, "Mn4": {"Vzz_1e21_V_per_m2": -3.17, "asymmetry": 0.98, "isotope": "55Mn", "quadrupole_coupling_size_MHz": 25.3, "highest_NQR_line_MHz": 6.71}, "Mn5": {"Vzz_1e21_V_per_m2": -2.49, "asymmetry": 0.74, "isotope": "55Mn", "quadrupole_coupling_size_MHz": 19.9, "highest_NQR_line_MHz": 5.49}}}, "ground_state": {"method": "r²SCAN", "program": "dft", "energy_above_hull_meV_per_atom": 54, "magnetic_order": "antiferromagnetic"}, "notes_on_the_results": {"notes": ["At Zr, Mn1, Mn2, Mn3, Mn4 and Mn5, a coarser mesh of k-points may change the gradient by up to a quarter, or by 0.04 × 10²¹ V/m² where it is small.", "Where the asymmetry is near 1, Vzz's sign and axis say little.", "The remaining notes are on the crystal's structure and ground state.", "The crystal's relaxation began in space group R-3m with 12 atoms in the primitive cell, and didn't keep that symmetry."]}, "run_times": {"this_property": ["r²SCAN single point with electric field gradients, 2 runs (24 atoms, spin-polarised): 1.9 min (240 k-points) and 5.8 min (480 k-points) on 16 vCPUs (AMD EPYC)."]}}